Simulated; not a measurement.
{"formula": "CaCu12", "space_group": "I4/mmm", "property": "orbital make-up of the electronic states", "method": {"name": "r²SCAN, with Löwdin's projections of the states", "program": "our DFT code", "known_error": "In our tests on 61 crystals, our DFT code and VASP agreed within 0.05 eV on a centre and 1 point on a share nine times in ten, but another choice of orbitals often changes a share by 10 to 60% of itself, and typically moves a centre by 0.1 eV, or by 0.3 for an early metal's d and 0.7 for a metal's p."}, "notes": ["Our DFT code projects the states on free atoms' orbitals, made orthogonal by Löwdin's method, and our own script averages over energy, so counts and shares are approximate.", "A shell's centre is the mean energy of the middle 80% of its filled states, over all its element's atoms, and its marks are the means around their 10% and 90% points. Its count includes its share of the bonds, so a formally empty shell has one too.", "Energies are from the Fermi level, and states are counted down to −12 eV. A shell may have gaps between its marks, so its centre is a mean and needn't be a level. Weight in a distant band can pull a mark far out, and the centre too.", "Densities of states are of both spins, and are converged to about 5%, except beside narrow peaks and in dips. Those at the Fermi level are averaged over about 0.1 eV, so beside a steep edge they take in its tail.", "The empty d shell of Ca is projected on for the shares, and not for the counts.", "The d shell of Ca is wide enough to take in part of the neighbours' states, so its weight at the Fermi level can be too high."], "caution": "Some of these results are doubtful; see the notes after them.", "structure": {"cell": {"a": 8.387, "c": 4.797}, "sites": [["Ca", "2a", 0, 0, 0], ["Cu", "8f", 0.25, 0.25, 0.25], ["Cu", "8i", 0.3563, 0, 0], ["Cu", "8j", 0.2726, 0.5, 0]], "relaxed_in": "r²SCAN", "starting_structure": "a calculated one from the Alexandria database"}, "values": {"filled_shells": {"Cu 3d": {"electrons_per_atom": 9.8, "centre_eV": -3.02, "lower_mark_eV": -4.5, "upper_mark_eV": -1.9}}, "states_at_the_fermi_level_per_eV_per_atom": 0.31, "mean_states_per_eV_per_atom_in_ranges_from_the_fermi_level": {"−1.5 to 0 eV": 0.35, "−0.3 to 0 eV": 0.32, "0 to 0.3 eV": 0.29, "0 to 1.5 eV": 0.32}, "shares_at_the_fermi_level_percent": {"Cu 3d": 27, "Ca 3d": 7, "the rest": 66}, "states_at_the_fermi_level_per_eV_per_atom_of_its_element": {"Ca 3d": 0.28, "Cu 3d": 0.089}}, "ground_state": {"method": "r²SCAN", "program": "our DFT code", "energy_above_hull_meV_per_atom": 27, "magnetic_order": "none"}, "notes_on_the_results": {"notes": ["Within 1.5 eV of the Fermi level the density of states, per eV and atom and averaged over about 0.1 eV, is highest (0.65) at the lower end of that range. Within 1.5 eV of the Fermi level it is lowest (0.29) at +0.25 eV.", "The rest of the states lies in shells that aren't named, such as most elements' outer s, or in no orbital, as between the atoms. At the Fermi level it is so large that the named shells are a poor description. Most metals' empty p shells aren't projected on, so their neighbours' counts and shares take in part of that weight."]}, "run_times": {"this_property": ["Our DFT code, r²SCAN single point with density of states, 2 runs (13 atoms, 9×9×9 k-mesh, 16×16×16 k-mesh for the density of states): 38 to 48 s each on 16 vCPUs (AMD EPYC).", "Of these, the runs added for the analysis of the shells (methods run: r²SCAN) used 13 vCPU-minutes.", "Of these, the runs added for the analysis of the Fermi level (methods run: r²SCAN) used 10 vCPU-minutes.", "A calculation may also rest on runs that weren't added for it."]}}